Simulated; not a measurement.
{"property": "adsorption energy", "adsorbate": "XeF2", "adsorbate_name": "xenon difluoride", "adsorbate_formula": "F2Xe", "surface": "a free monolayer of WSe₂", "series": ["Adsorption of fluorinating gases on a free monolayer of WSe₂, changing the gas", "Adsorption of XeF2 on layered materials, changing the material"], "definition": "The energy of the slab with one adsorbate, less those of the relaxed clean slab and the free adsorbate, so that a negative one means binding. It has no zero-point, thermal or spin–orbit term.", "method": "Plane-wave PAW DFT, with a dipole correction and Gaussian smearing of 0.01 eV, extrapolated to none. r²SCAN+rVV10 relaxed the slabs at a cutoff of 570 eV with a shifted 2×2 mesh. rev-vdW-DF2, RPBE-D3, HSE06-D3 and ωB97M-V are self-consistent single points on those structures, at 510 eV (570 for ωB97M-V). D3 is the dftd3 library's, with zero damping for RPBE and Becke–Johnson damping for HSE06. The free adsorbate is in a box, at Γ. The DFT code's cutoffs are the middle of a smooth edge, and its single points have its search for lower electronic states. The slab's runs have no spin, and that with the adsorbate was tested for a magnetic state.", "slab": "The sheet has the bulk crystal's lattice, and one atom is held so that it can't drift. Its cell has 32 Se and 16 W, and one adsorbate on one side, which is 0.66 per nm².", "search": "The learned potential PET-MAD with D3 proposed poses from 80 starts and 24 further moves. DFT took a few steps in 10 trials, and went on to relax 3. The search was for the whole molecule, and didn't look for its reactions, whose products may lie much lower. Starts were put in contact, so a barrier may lie between the gas and a structure here.", "known_errors": "Against 9 measured energies of hydrocarbons, N₂ and CO on graphite or graphene, r²SCAN+rVV10 passed our check. It missed them by 0.01 eV on average (3% of their mean), and changes between like cases by 0.02 eV (7%). The other methods' errors in the energies were 6% in rev-vdW-DF2 and 6% in RPBE-D3. None of those adsorbates had F or Xe, so this case counts as unchecked. In 76 adsorptions of molecules on silicon and, less often, its oxide and nitride, mostly weak ones, the mean differences from our values corrected to CCSD(T) were 8% (0.05 eV) for r²SCAN+rVV10, 10% for rev-vdW-DF2, 12% for ωB97M-V, 15% for RPBE-D3 and 17% for HSE06-D3. In 70 random cases, two searches that were at least as thorough as this one differed by over 0.05 eV in five (by up to 1.2 eV, or about 50%), and in a sixth only one of them found a minimum with the molecule whole. So a lower structure is missed in a few per cent or more. In 25 cases, 1.3 to 2 times the area moved the energy by 0.02 eV on average (1%), and 0.19 at most. In 27 cases on nine crystalline faces, a slab half as thick again moved it by 0.01 eV on average (1%) and 0.08 at most, but on rutile TiO₂(110) the thickness moved it by up to 0.3 eV (12%).", "adsorption_energy_eV": {"r²SCAN+rVV10": -0.28, "rev-vdW-DF2": -0.23, "RPBE-D3": -0.28, "HSE06-D3": -0.39, "ωB97M-V": -0.3}, "agreement": "The 5 functionals agree on the sign. They span 0.16 eV, or 57% of r²SCAN+rVV10's value.", "in_r²SCAN+rVV10": {"geometry": {"about": "A bond here is a distance within 0.4 Å of the sum of two covalent radii, or 0.3 Å with H.", "binding": "No atom of it is within bonding distance of the surface, and it has no ordinary hydrogen bond.", "pair_that_comes_nearest_to_a_bond_ang": {"adsorbate Xe to surface Se": 3.85}, "height_of_its_lowest_F_over_the_outermost_Se_ang": 2.8, "its_most_changed_bonds_free_and_adsorbed_ang": {"Xe–F": [[1.993, 2.003], [1.993, 1.995]]}, "largest_move_in_the_slab_but_for_H_ang": {"Se": 0.01}, "shortest_distance_to_its_periodic_images_ang": 10.11}, "parts_of_the_energy_eV": {"straining_the_slab": 0.0, "straining_the_adsorbate": 0.0, "joining_the_two_in_those_shapes": -0.28}, "rVV10's_term_within_the_whole_eV": -0.19, "bader_charges_e": {"net_on_the_adsorbate's_atoms": -0.03}, "dipole_of_the_free_adsorbate_debye": 0.0, "shift_of_the_vacuum_level_on_adsorption_eV": 0.0, "vibrations": {"about": "Harmonic and unscaled. The slab is fixed. Modes against the surface are rough, and those under 100 cm⁻¹ aren't listed.", "free_per_cm": [549, 508, 209, 208], "adsorbed_per_cm": [535, 495, 210, 206], "change_of_zero_point_energy_on_adsorption_eV": 0.01}, "structure": {"about": "In Å, from the slab's nearest atom, with z along the outward normal.", "cell_ang": [[13.2, 0.0, 0.0], [-6.6, 11.431, 0.0], [0.0, 0.0, 24.0]], "adsorbate": ["Xe 3.24 -1.87 3.35", "F 4.90 -2.82 3.90", "F 1.57 -0.92 2.80"], "nearest_atoms_of_the_slab": ["Se 0.00 0.00 0.00", "Se 1.65 -2.86 -0.01", "Se 3.30 0.00 -0.01", "Se 4.96 -2.86 -0.01", "Se -1.65 -2.86 0.00", "Se 1.65 2.86 0.00", "W 0.00 -1.90 -1.67", "W 1.65 0.95 -1.67", "W 3.30 -1.91 -1.67", "Se 3.30 -5.72 0.00"]}}, "orbital_levels_from_the_vacuum_eV": {"about": "A thin slab's edges differ from a thick crystal's, and may be those of either face. An empty level within 1.2 eV of the vacuum is left out.", "r²SCAN+rVV10": {"clean_slab_over_the_whole_zone": {"highest_filled": -5.35, "lowest_empty": -3.65}, "free_adsorbate": {"highest_filled": -8.55, "lowest_empty": -3.85}, "clean_slab_on_the_mesh": {"highest_filled": -5.4, "lowest_empty": -3.58}, "with_the_adsorbate_on_the_mesh": {"highest_filled": -5.41, "lowest_empty": -3.93, "shares_of_those_on_the_adsorbate": [0.0, 0.93]}}, "HSE06": {"clean_slab_over_the_whole_zone": {"highest_filled": -5.48, "lowest_empty": -3.44}, "free_adsorbate": {"highest_filled": -9.5, "lowest_empty": -3.48}, "clean_slab_on_the_mesh": {"highest_filled": -5.54, "lowest_empty": -3.36}, "with_the_adsorbate_on_the_mesh": {"highest_filled": -5.54, "lowest_empty": -3.54, "shares_of_those_on_the_adsorbate": [0.0, 0.89]}}}, "runs_below": "They are those on the slab with its adsorbate, and any that ran out of memory. The references' had like inputs, and are left out with their warnings. The first steps were stopped after six on purpose, which the DFT code can call a failure.", "run_times": ["search for poses with the learned potential PET-MAD-S 1.6.0 and D3 (51 atoms): 289 s on 16 vCPUs (Intel Xeon).", "r²SCAN+rVV10 first steps from several poses in the DFT code, 3 runs (51 atoms): 301 to 716 s each on 8 vCPUs (AMD EPYC).", "r²SCAN+rVV10 relaxation, 2 runs (51 atoms): 204 to 444 s each on 8 vCPUs (Intel Xeon).", "r²SCAN+rVV10 forces at displaced structures, for vibrations, in the DFT code (51 atoms): 1,059 s on 8 vCPUs (AMD EPYC).", "r²SCAN+rVV10 single point, 2 runs (51 atoms): 361 to 788 s each on 16 vCPUs (AMD EPYC, Intel Xeon).", "rev-vdW-DF2 and RPBE single points (51 atoms): 54 s on 8 vCPUs (AMD EPYC).", "run in the DFT code that needed more memory, 2 runs: 524 to 2,142 s each on 8 vCPUs (AMD EPYC, Intel Xeon).", "HSE06 single point (51 atoms): 703 s on 16 vCPUs (Intel Xeon).", "ωB97M-V single point (51 atoms): 6,832 s on 16 vCPUs (Intel Xeon)."]}